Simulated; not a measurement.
{"material": "amorphous Ga₉₄Zn₆ oxide", "family": "amorphous oxide semiconductors", "design": {"base": "Ga", "second": "Zn", "second_percent": 6, "third": null, "third_percent": 0, "fourth": null, "fourth_percent": 0}, "nominal_atomic_percent": {"Ga": 38.06, "O": 59.51, "Zn": 2.43}, "method": "One cell of this glass, which learned potentials quenched from the melt and DFT then relaxed. One cell's values scatter about the glass's. Springs kept the hot anions from pairing. So fast a quench leaves more disorder than a real glass has, and the composition may really crystallise or unmix. VASP then calculated the cells in r²SCAN+rVV10 at one k-point, without spin. A cell counts as relaxed if no force is over 0.15 eV/Å. A learned potential proposes how the ions follow a strain or a field, and directions in which it slides are pinned. That can leave one cell's modulus a fifth too high. The moduli are Voigt's averages, an upper bound. Neighbours are counted within 1.32 times the cation's usual distance to its three nearest anions, and their means are over the cations. The mean bond length averages each kind of bond's median. The formation energy is from the elements' crystals and molecules, whose runs had their own cutoff and k-meshes, with no correction. The electrons' responses are plain r²SCAN's. The spectrum is of independent electrons on a finer mesh, with the empty bands raised by HSE06's shift. Tauc's line is fitted where α is 30,000 to 200,000 per cm, and no gap is given where it ends well below the cells' lowest transitions. The index is at 633 nm, from ε∞ in a finite field, with that spectrum's dispersion.", "check_against_measurements": {"summary": "Against measurements on dense films and bulk glasses of oxides and oxynitrides, this method's mean error, and its root-mean-square error in a change, were: density 1% low and 5% (45 cases); Young's modulus 18% low and 21% (29 cases); index 1% high and 3% (34 cases); dielectric constant κ 3% low and 37% (76 cases); Tauc gap 13% low and 23% (31 cases, and 1 with no value). Over amorphous materials of all sorts, they were 1% high and 2% for 50 bond lengths, and 1% high and 13% for 53 coordination numbers. No formation energy or thermal conductivity was compared.", "properties": {"density": {"bar": "met", "least_change_taken_as_resolved": "12%"}, "Young's modulus": {"bar": "missed, with an error in a change of 21% (23% among films), against a bar of 11% and 64% for predicting no change", "least_change_taken_as_resolved": "26%"}, "refractive index": {"bar": "missed, with an error in a change of 4.1% among films, against a bar of 3.5% and 19% for predicting no change", "least_change_taken_as_resolved": "7%"}, "dielectric constant κ": {"bar": "missed, with an error in a change of 37% (45% among films), against a bar of 15% and 90% for predicting no change", "least_change_taken_as_resolved": "57%"}, "mean bond length": {"bar": "missed, with an error in a change of 2.7% among films, against a bar of 2% and 22% for predicting no change", "least_change_taken_as_resolved": "4%"}, "mean coordination number": {"bar": "missed, with an error in a change of 13% (15% among films), against a bar of 10% and 69% for predicting no change", "least_change_taken_as_resolved": "17%"}}}, "atoms_in_the_cell": {"Ga": 38, "O": 60, "Zn": 3}, "density_g_per_cm3": 5.188, "youngs_modulus_gpa": 117.686, "mean_coordination": 4.512, "mean_bond_length_angstrom": 1.89, "formation_energy_ev_per_atom": -1.981, "static_dielectric_constant": 10.985, "refractive_index": 1.886, "bulk_modulus_gpa": 103.708, "shear_modulus_gpa": 44.889, "electronic_dielectric_constant": 3.451, "hse06_gap_between_levels_at_gamma_ev": 3.542, "failures": [], "structure_from_the_learned_potential": {"cubic_cell_side_angstrom": 10.705, "positions_angstrom": {"Ga": [[10.674, 6.715, 9.79], [6.786, 9.491, 9.715], [4.065, 3.386, 7.139], [0.899, 2.999, 6.883], [7.551, 8.871, 2.953], [6.008, 1.652, 9.294], [1.989, 0.296, 1.729], [7.697, 6.73, 8.495], [9.436, 3.363, 1.973], [8.411, 3.535, 7.883], [10.57, 8.519, 1.732], [5.893, 7.074, 0.591], [2.795, 1.5, 9.287], [10.594, 3.266, 9.812], [2.287, 9.567, 6.812], [4.67, 10.363, 4.313], [1.325, 5.527, 4.537], [4.876, 3.24, 4.12], [2.335, 4.712, 9.33], [4.538, 10.109, 0.898], [2.78, 8.307, 3.299], [1.849, 3.153, 1.995], [6.81, 5.514, 2.821], [5.359, 9.361, 7.367], [3.668, 5.324, 2.037], [7.789, 10.224, 5.635], [2.265, 1.407, 4.81], [5.268, 2.71, 1.189], [1.421, 9.661, 9.784], [9.173, 0.816, 8.685], [9.363, 4.941, 4.896], [9.372, 0.287, 0.749], [2.982, 7.372, 0.013], [9.985, 8.923, 7.648], [7.292, 1.263, 3.06], [9.573, 2.202, 5.052], [7.445, 4.597, 10.682], [4.397, 6.766, 4.912]], "O": [[4.608, 7.129, 9.88], [1.525, 7.762, 9.55], [2.83, 10.373, 5.258], [10.462, 9.95, 9.042], [2.485, 1.486, 0.398], [9.862, 3.489, 3.73], [7.61, 5.451, 4.453], [2.043, 4.705, 3.054], [8.87, 4.072, 9.672], [2.775, 5.388, 0.241], [10.109, 2.537, 7.945], [1.722, 2.962, 8.875], [0.528, 5.079, 9.225], [1.546, 1.588, 3.008], [8.185, 1.069, 4.676], [5.387, 3.508, 5.894], [8.096, 4.582, 1.707], [3.483, 10.136, 2.495], [4.801, 5.213, 3.789], [6.193, 3.265, 10.41], [4.356, 2.238, 8.582], [5.394, 6.604, 6.379], [3.483, 4.972, 7.93], [2.234, 10.69, 8.378], [0.47, 1.56, 5.621], [3.737, 8.539, 7.315], [6.224, 2.766, 2.855], [5.937, 10.177, 5.832], [3.049, 9.384, 0.056], [10.371, 6.376, 4.304], [8.48, 8.848, 4.608], [8.763, 10.263, 7.179], [8.128, 10.596, 10.092], [9.471, 7.301, 8.406], [0.566, 10.113, 0.864], [6.767, 8.322, 8.241], [8.684, 3.55, 6.015], [6.353, 10.375, 3.119], [4.141, 1.541, 4.217], [2.55, 6.898, 4.73], [3.329, 7.219, 1.878], [3.764, 3.363, 1.974], [4.485, 8.455, 4.117], [5.333, 1.012, 0.442], [8.666, 1.628, 1.889], [0.962, 8.757, 3.209], [0.301, 3.501, 1.012], [10.319, 7.032, 0.814], [0.629, 8.786, 6.42], [5.538, 5.371, 1.36], [7.551, 1.907, 8.279], [5.975, 8.979, 0.578], [2.635, 2.677, 6.218], [7.397, 5.132, 7.716], [0.533, 4.559, 5.917], [6.846, 7.322, 2.344], [5.577, 10.546, 8.787], [10.046, 1.517, 10.235], [7.329, 6.411, 10.273], [8.984, 9.507, 1.922]], "Zn": [[4.363, 6.722, 8.014], [10.433, 8.269, 4.717], [6.543, 5.072, 5.997]]}}, "structure_relaxed_by_dft": {"cubic_cell_side_angstrom": 10.68, "positions_angstrom": {"Ga": [[10.633, 6.675, 9.747], [6.767, 9.459, 9.705], [4.076, 3.36, 7.11], [0.909, 2.991, 6.877], [7.503, 8.846, 2.94], [6.007, 1.636, 9.285], [1.966, 0.287, 1.736], [7.649, 6.708, 8.463], [9.427, 3.361, 1.964], [8.389, 3.523, 7.872], [10.533, 8.473, 1.726], [5.872, 7.055, 0.608], [2.804, 1.482, 9.28], [10.586, 3.255, 9.786], [2.266, 9.524, 6.793], [4.66, 10.349, 4.3], [1.336, 5.532, 4.542], [4.833, 3.236, 4.081], [2.349, 4.694, 9.296], [4.531, 10.1, 0.908], [2.787, 8.304, 3.305], [1.856, 3.139, 1.978], [6.782, 5.475, 2.825], [5.33, 9.337, 7.359], [3.65, 5.32, 2.04], [7.751, 10.214, 5.622], [2.25, 1.391, 4.794], [5.28, 2.746, 1.183], [1.404, 9.631, 9.759], [9.159, 0.811, 8.661], [9.36, 4.942, 4.881], [9.353, 0.278, 0.747], [2.971, 7.36, 0.01], [9.933, 8.885, 7.622], [7.275, 1.275, 3.048], [9.556, 2.201, 5.047], [7.437, 4.608, 10.653], [4.424, 6.772, 4.907]], "O": [[4.603, 7.116, 9.856], [1.512, 7.731, 9.521], [2.811, 10.324, 5.23], [10.409, 9.905, 9.027], [2.472, 1.513, 0.422], [9.864, 3.485, 3.723], [7.611, 5.455, 4.449], [2.039, 4.699, 3.051], [8.869, 4.079, 9.65], [2.766, 5.36, 0.248], [10.081, 2.513, 7.922], [1.728, 2.941, 8.841], [0.54, 5.055, 9.171], [1.517, 1.583, 3.005], [8.156, 1.081, 4.67], [5.383, 3.483, 5.852], [8.085, 4.582, 1.708], [3.468, 10.11, 2.499], [4.806, 5.222, 3.777], [6.192, 3.27, 10.362], [4.357, 2.225, 8.561], [5.431, 6.601, 6.373], [3.494, 4.953, 7.892], [2.211, 10.664, 8.352], [0.471, 1.535, 5.619], [3.715, 8.493, 7.296], [6.231, 2.794, 2.856], [5.901, 10.181, 5.83], [3.04, 9.374, 0.053], [10.361, 6.385, 4.279], [8.435, 8.823, 4.601], [8.736, 10.243, 7.158], [8.085, 10.6, 10.078], [9.434, 7.248, 8.355], [0.553, 10.077, 0.859], [6.755, 8.315, 8.207], [8.659, 3.558, 6.006], [6.326, 10.364, 3.1], [4.122, 1.528, 4.191], [2.569, 6.899, 4.73], [3.335, 7.216, 1.873], [3.775, 3.346, 2.024], [4.517, 8.445, 4.099], [5.318, 1.032, 0.456], [8.661, 1.625, 1.887], [0.96, 8.749, 3.194], [0.315, 3.521, 1.0], [10.264, 6.988, 0.8], [0.611, 8.749, 6.4], [5.517, 5.322, 1.335], [7.533, 1.891, 8.25], [5.962, 8.962, 0.603], [2.638, 2.68, 6.178], [7.315, 5.086, 7.741], [0.536, 4.563, 5.921], [6.8, 7.285, 2.352], [5.528, 10.51, 8.796], [10.051, 1.506, 10.214], [7.324, 6.428, 10.258], [8.943, 9.46, 1.907]], "Zn": [[4.377, 6.689, 7.993], [10.393, 8.278, 4.697], [6.549, 5.031, 5.978]]}}, "run_times": ["melt and quench on the learned potential PET-MAD-S 1.6 (with VASP's single points, to correct its pressure), 6 runs (99 to 101 atoms): 2,060 to 3,902 s each on 16 vCPUs (AMD EPYC, Intel Xeon).", "r²SCAN+rVV10 relaxation in VASP, 6 runs (99 to 101 atoms): 510 to 2,089 s each on 16 vCPUs (AMD EPYC, Intel Xeon).", "r²SCAN response to a field in VASP, 4 runs (99 to 101 atoms): 1,393 to 2,796 s each on 16 vCPUs (AMD EPYC, Intel Xeon).", "r²SCAN+rVV10 force constants in VASP, 4 runs (99 to 101 atoms): 988 to 1,737 s each on 16 vCPUs (AMD EPYC).", "r²SCAN+rVV10 elastic constants in VASP, 6 runs (99 to 101 atoms): 1,454 to 2,103 s each on 16 vCPUs (AMD EPYC, Intel Xeon).", "HSE06 levels in VASP, 4 runs (99 to 101 atoms): 243 to 575 s each on 16 vCPUs (AMD EPYC).", "r²SCAN optical spectrum in VASP, 4 runs (99 to 101 atoms): 1,157 to 3,343 s each on 16 vCPUs (AMD EPYC)."]}